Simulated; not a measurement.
{"material": "Sr₀.₅Pb₀.₅Zr₀.₇₅Hf₀.₂₅O₃/BaTiO₃ on BaTiO₃(001)", "family": "junctions of perovskite oxides", "design": {"substrate": "BaTiO3", "face": "001", "first": "Sr0.5Pb0.5Zr0.75Hf0.25O3", "second": "BaTiO3"}, "junction": "Sr₀.₅Pb₀.₅Zr₀.₇₅Hf₀.₂₅O₃/BaTiO₃ on BaTiO₃(001)", "structure": "perovskite", "substrate": "BaTiO₃", "face": "(001)", "method": {"program": "dft", "version": "0.2.0 for most permittivities and relaxations of superlattices", "settings": "PAW at 520 eV. Each layer is relaxed in r²SCAN as a strained bulk crystal. Its band edges are those of a dielectric-dependent hybrid, which is PBE0 with its share of exact exchange set once to the inverse of the layer's electronic permittivity in r²SCAN. r²SCAN adds the shifts from a finer k-mesh and from spin–orbit coupling. The potentials at the atoms of an r²SCAN superlattice line up the two layers, whose middles are held while the interfaces relax, and the barriers are the mean of its two interfaces'."}, "check_against_measurements": {"summary": "The barrier for holes was compared with five measured junctions (Schafranek et al., 2011; Treske et al., 2015; Baniecki et al., 2017; Kim et al., 2019; Hoffmann et al., 2026), which are too few for a verdict. Two of the five are photoemission values that their authors think 0.3 and 0.4 eV too small, and two more junctions were left out since laboratories disagree. Its mean error was 0.58 eV in a value, more than the measured values' mean size of 0.34 eV, and 0.43 eV in a change between two junctions, which beats predicting no change (0.73 eV) only through one of the five. Two barriers calculated as 1.1 eV were measured as 0.16 and 0.30 eV, and one calculated as −0.54 eV as 0.15 eV. HSE06, which hadn't been chosen beforehand, did better on the same five, with 0.37 eV in a value and 0.16 eV in a change. The barrier for electrons did worse than predicting no change, with a mean error of 1.2 eV on six junctions, whose values were derived from valence offsets and gaps, or from tunnelling fits that their authors call underestimates (Kim et al., 2017 and 2019; Cho et al., 2021). Alloys and the gaps are unchecked.", "properties": {"barrier for holes": {"bar": "missed, with too few cases, an error in a change of 0.43 eV, against a bar of 0.35 and 0.73 for predicting no change, and an error in a value of 0.58 eV, against a bar of 0.17", "least_change_taken_as_resolved": "0.75 eV"}}, "failed": {"barrier for electrons": "an error in a change of 0.83 eV, against a bar of 0.13 and 0.27 for predicting no change"}}, "warnings": "An alloy is one small ordered cell, the interfaces are undoped, and the atoms don't vibrate. Whether a layer could be grown, or would relax its strain, separate or take another structure, is untested. Each bulk layer keeps a centre of inversion, so a ferroelectric is calculated unpolarised. The superlattice's free planes can polarise. In five junctions with a titanate, barring their moves in the plane changed the r²SCAN line-up by up to 0.05 eV. Relaxed in the DFT code's r²SCAN, eleven alloys' lattice constants lay from 0.1% below to 0.8% above the interpolated ones, so an alloy's strains can be out by that much. Two B cations in equal amounts are in rock-salt order, whose gap may be far from a random alloy's. The layers share an AO plane at one interface and a BO₂ plane at the other, and the barriers are the mean of the two. Those planes leave no charge even where the cations' valences differ, so any electron gas is left out.", "definitions": "The barrier for electrons is the second layer's conduction edge less the first's, and that for holes is the first's valence edge less the second's. Of the four methods, the last is the result, and the only one that the check against measurements speaks of. The substrate only sets the lattice in the plane. Strain is positive under tension, against a lattice that in an alloy is interpolated linearly between calculated ones.", "barriers_from_the_first_layer_into_the_second_eV": {"r²SCAN": {"electrons": -1.841, "holes": 0.429}, "HSE06": {"electrons": -1.738, "holes": 0.701}, "dielectric-dependent hybrid": {"electrons": -1.851, "holes": 0.471}, "that hybrid with spin–orbit coupling": {"electrons": -1.241, "holes": 0.471}}, "calculated_alignment": "staggered (type II)", "layers": [{"material": "Sr₀.₅Pb₀.₅Zr₀.₇₅Hf₀.₂₅O₃", "is_an_ordered_model_of_an_alloy": true, "strains_along_the_cell_vectors_in_the_plane_percent": [-2.95, -2.95], "principal_strains_in_the_plane_percent": [-2.95, -2.95], "strain_along_the_growth_percent": 2.97, "mean_bonds_A": {"Zr–O": 2.085, "Hf–O": 2.072}, "mean_B_O_B_angles_degrees": {"in the plane": 152.2, "across the plane": 168.6}, "electronic_permittivity_r2scan": 5.05, "share_of_exact_exchange": 0.198, "orbitals_of_the_edges_r2scan": {"valence": {"O 2p": 0.751, "Pb 6s": 0.242}, "conduction": {"O 2p": 0.031, "Zr 4d": 0.8, "Hf 5d": 0.153, "Pb 6p": 0.011}}, "gap_eV": {"r²SCAN": 3.584, "HSE06": 4.259, "dielectric-dependent hybrid": 4.584, "that hybrid with spin–orbit coupling": 3.957}, "structure_before_relaxing_A": {"symbols": ["O", "O", "O", "O", "O", "O", "O", "O", "O", "O", "O", "O", "Zr", "Zr", "Zr", "Hf", "Sr", "Pb", "Sr", "Pb"], "cell": [[5.649, 0.0, 0.0], [0.0, 5.649, 0.0], [0.0, 0.0, 8.381485]], "positions": [[1.271025, 1.553475, -0.209541], [4.095525, 1.271025, 0.209541], [1.553475, 4.377975, -0.209541], [4.377975, 4.095525, 0.209541], [0.282445, 0.0, 2.095371], [2.542055, 2.8245, 2.095371], [1.553475, 1.271025, 4.400283], [4.377975, 1.553475, 3.981202], [1.271025, 4.095525, 4.400283], [4.095525, 4.377975, 3.981202], [-0.282445, 0.0, 6.286114], [3.106945, 2.8245, 6.286114], [0.0, 0.0, 0.0], [2.8245, 2.8245, 0.0], [0.0, 0.0, 4.190743], [2.8245, 2.8245, 4.190743], [2.8245, 0.0, 2.095371], [0.0, 2.8245, 2.095371], [2.8245, 0.0, 6.286114], [0.0, 2.8245, 6.286114]]}, "structure_after_relaxing_A": {"symbols": ["O", "O", "O", "O", "O", "O", "O", "O", "O", "O", "O", "O", "Zr", "Zr", "Zr", "Hf", "Sr", "Pb", "Sr", "Pb"], "cell": [[5.649, 0.0, 0.0], [0.0, 5.649, 0.0], [0.033041, -0.038992, 8.476452]], "positions": [[1.123173, 1.696449, 8.291737], [3.87677, 1.053331, 0.001836], [1.805271, 4.556678, 8.474616], [4.558869, 3.91356, 0.184715], [0.14215, 0.156967, 2.120395], [2.668924, 2.68682, 2.131347], [1.779414, 1.052046, 4.390726], [4.574535, 1.723797, 4.232755], [1.107506, 3.886211, 4.243697], [3.902627, 4.557963, 4.085726], [5.539891, -0.195958, 6.356057], [3.013118, 2.923188, 6.345105], [0.0, -0.0, 0.0], [2.8245, 2.8245, -0.0], [0.016521, -0.019496, 4.238226], [2.841021, 2.805004, 4.238226], [2.821504, 0.00213, 2.108034], [0.07978, 2.7424, 2.140582], [2.860538, -0.041121, 6.368418], [-0.046739, 2.867609, 6.33587]]}}, {"material": "BaTiO₃", "is_an_ordered_model_of_an_alloy": false, "strains_along_the_cell_vectors_in_the_plane_percent": [0.0, 0.0], "principal_strains_in_the_plane_percent": [0.0, 0.0], "strain_along_the_growth_percent": -0.01, "mean_bonds_A": {"Ti–O": 1.997}, "mean_B_O_B_angles_degrees": {"in the plane": 180.0, "across the plane": 180.0}, "electronic_permittivity_r2scan": 6.04, "share_of_exact_exchange": 0.165, "orbitals_of_the_edges_r2scan": {"valence": {"O 2p": 1.0}, "conduction": {"Ti 3d": 1.0}}, "gap_eV": {"r²SCAN": 2.173, "HSE06": 3.222, "dielectric-dependent hybrid": 3.203, "that hybrid with spin–orbit coupling": 3.187}, "structure_before_relaxing_A": {"symbols": ["O", "O", "O", "O", "O", "O", "O", "O", "O", "O", "O", "O", "Ti", "Ti", "Ti", "Ti", "Ba", "Ba", "Ba", "Ba"], "cell": [[5.649, 0.0, 0.0], [0.0, 5.649, 0.0], [0.0, 0.0, 7.988]], "positions": [[1.271025, 1.553475, -0.199722], [4.095525, 1.271025, 0.199722], [1.553475, 4.377975, -0.199722], [4.377975, 4.095525, 0.199722], [0.282418, 0.0, 1.997], [2.542082, 2.8245, 1.997], [1.271025, 1.553475, 4.193722], [4.095525, 1.271025, 3.794278], [1.553475, 4.377975, 4.193722], [4.377975, 4.095525, 3.794278], [-0.282418, 0.0, 5.991], [3.106918, 2.8245, 5.991], [0.0, 0.0, 0.0], [2.8245, 2.8245, 0.0], [0.0, 0.0, 3.994], [2.8245, 2.8245, 3.994], [2.8245, 0.0, 1.997], [0.0, 2.8245, 1.997], [2.8245, 0.0, 5.991], [0.0, 2.8245, 5.991]]}, "structure_after_relaxing_A": {"symbols": ["O", "O", "O", "O", "O", "O", "O", "O", "O", "O", "O", "O", "Ti", "Ti", "Ti", "Ti", "Ba", "Ba", "Ba", "Ba"], "cell": [[5.649, 0.0, 0.0], [0.0, 5.649, 0.0], [0.0, 0.0, 7.987592]], "positions": [[1.412402, 1.412211, 7.987475], [4.236902, 1.412289, 0.000116], [1.412098, 4.236711, 7.987475], [4.236598, 4.236789, 0.000116], [0.000198, -4.3e-05, 1.996898], [2.824302, 2.824457, 1.996898], [1.412402, 1.412211, 3.993912], [4.236902, 1.412289, 3.99368], [1.412098, 4.236711, 3.993912], [4.236598, 4.236789, 3.99368], [5.648802, 4.3e-05, 5.990694], [2.824698, 2.824543, 5.990694], [0.0, 0.0, -0.0], [2.8245, 2.8245, -0.0], [-0.0, 0.0, 3.993796], [2.8245, 2.8245, 3.993796], [2.824537, -9e-06, 1.996898], [-3.7e-05, 2.824491, 1.996898], [2.824463, 9e-06, 5.990694], [3.7e-05, 2.824509, 5.990694]]}}], "superlattice": {"thicknesses_A": {"BaTiO₃": 22.0, "Sr₀.₅Pb₀.₅Zr₀.₇₅Hf₀.₂₅O₃": 27.5}, "atoms_held": [1, 3, 6, 8, 11, 14, 17, 20, 23, 26, 29, 31, 34, 36, 39, 42, 45, 48, 51, 53, 56, 59, 63, 66, 70, 73, 76, 79, 82, 85, 89, 92, 95, 98, 102, 105, 108, 111, 115, 118], "structure_before_relaxing_A": {"symbols": ["O", "O", "O", "O", "O", "O", "O", "O", "O", "O", "O", "O", "O", "O", "O", "O", "O", "O", "O", "O", "O", "O", "O", "O", "O", "O", "O", "O", "O", "O", "O", "O", "O", "Ti", "Ti", "Ti", "Ti", "Ti", "Ti", "Ti", "Ti", "Ti", "Ti", "Ti", "Ba", "Ba", "Ba", "Ba", "Ba", "Ba", "Ba", "Ba", "Ba", "Ba", "Ba", "O", "O", "O", "O", "O", "O", "O", "O", "O", "O", "O", "O", "O", "O", "O", "O", "O", "O", "O", "O", "O", "O", "O", "O", "O", "O", "O", "O", "O", "O", "O", "O", "O", "O", "O", "O", "O", "O", "O", "Zr", "Zr", "Zr", "Zr", "Zr", "Zr", "Zr", "Zr", "Zr", "Zr", "Hf", "Hf", "Hf", "Sr", "Sr", "Sr", "Pb", "Pb", "Pb", "Sr", "Sr", "Sr", "Sr", "Pb", "Pb", "Pb"], "cell": [[5.649, 0.0, 0.0], [0.0, 5.649, 0.0], [0.107383, -0.126724, 49.514347]], "positions": [[1.519785, 1.285487, 49.51423], [1.412402, 1.412211, 7.987475], [1.412402, 1.412211, 15.975067], [4.236902, 1.412289, 7.987708], [4.236902, 1.412289, 15.9753], [1.519481, 4.109987, 49.51423], [1.412098, 4.236711, 7.987475], [1.412098, 4.236711, 15.975067], [4.236598, 4.236789, 7.987708], [4.236598, 4.236789, 15.9753], [5.649198, -4.3e-05, 1.996898], [5.649198, -4.3e-05, 9.98449], [5.649198, -4.3e-05, 17.972082], [2.824302, 2.824457, 1.996898], [2.824302, 2.824457, 9.98449], [2.824302, 2.824457, 17.972082], [1.412402, 1.412211, 3.993912], [1.412402, 1.412211, 11.981504], [1.412402, 1.412211, 19.969096], [4.236902, 1.412289, 3.99368], [4.236902, 1.412289, 11.981272], [4.236902, 1.412289, 19.968864], [1.412098, 4.236711, 3.993912], [1.412098, 4.236711, 11.981504], [1.412098, 4.236711, 19.969096], [4.236598, 4.236789, 3.99368], [4.236598, 4.236789, 11.981272], [4.236598, 4.236789, 19.968864], [5.648802, 4.3e-05, 5.990694], [5.648802, 4.3e-05, 13.978286], [2.824698, 2.824543, 5.990694], [2.824698, 2.824543, 13.978286], [2.824698, 2.824543, 21.965878], [-0.0, -0.0, 0.0], [5.649, -0.0, 7.987592], [5.649, -0.0, 15.975184], [2.8245, 2.8245, 7.987592], [2.8245, 2.8245, 15.975184], [5.649, -0.0, 3.993796], [5.649, -0.0, 11.981388], [5.649, -0.0, 19.96898], [2.8245, 2.8245, 3.993796], [2.8245, 2.8245, 11.981388], [2.8245, 2.8245, 19.96898], [2.824537, -9e-06, 1.996898], [2.824537, -9e-06, 9.98449], [2.824537, -9e-06, 17.972082], [5.648963, 2.824491, 1.996898], [5.648963, 2.824491, 9.98449], [5.648963, 2.824491, 17.972082], [2.824463, 9e-06, 5.990694], [2.824463, 9e-06, 13.978286], [5.649037, 2.824509, 5.990694], [5.649037, 2.824509, 13.978286], [5.649037, 2.824509, 21.965878], [1.098392, 1.725693, 23.900276], [1.131433, 1.686701, 32.376728], [1.164474, 1.647709, 40.85318], [3.88503, 1.043583, 24.086827], [3.918071, 1.004591, 32.563279], [3.951112, 0.965599, 41.039731], [3.87677, 1.053331, 0.001836], [1.78049, 4.585922, 24.083155], [1.813531, 4.54693, 32.559607], [1.846572, 4.507938, 41.036059], [4.567129, 3.903812, 24.269706], [4.60017, 3.86482, 32.746158], [4.633211, 3.825828, 41.22261], [4.558869, 3.91356, 0.184715], [0.15041, 0.147219, 26.205386], [0.183451, 0.108227, 34.681838], [0.216492, 0.069235, 43.15829], [2.677184, 2.677072, 26.216338], [2.710225, 2.63808, 34.69279], [2.743266, 2.599088, 43.169242], [1.787674, 1.042298, 28.475717], [1.820715, 1.003306, 36.952169], [1.853756, 0.964314, 45.428621], [4.582795, 1.714049, 28.317746], [4.615836, 1.675057, 36.794198], [4.648877, 1.636065, 45.27065], [1.115766, 3.876463, 28.328688], [1.148807, 3.837471, 36.80514], [1.181848, 3.798479, 45.281592], [3.910887, 4.548215, 28.170717], [3.943928, 4.509223, 36.647169], [3.976969, 4.470231, 45.123621], [5.51511, 5.482286, 21.964596], [5.548151, 5.443294, 30.441048], [5.581192, 5.404302, 38.9175], [5.614233, 5.36531, 47.393952], [3.021378, 2.91344, 30.430096], [3.054419, 2.874448, 38.906548], [3.08746, 2.835456, 47.383], [5.65726, -0.009748, 24.084991], [5.690301, -0.04874, 32.561443], [5.723342, -0.087732, 41.037895], [2.83276, 2.814752, 24.084991], [2.865801, 2.77576, 32.561443], [2.898842, 2.736768, 41.037895], [2.8245, 2.8245, 0.0], [5.673781, -0.029244, 28.323217], [5.706822, -0.068236, 36.799669], [5.739863, -0.107228, 45.276121], [2.849281, 2.795256, 28.323217], [2.882322, 2.756264, 36.799669], [2.915363, 2.717272, 45.276121], [2.829764, -0.007618, 26.193025], [2.862805, -0.04661, 34.669477], [2.895846, -0.085602, 43.145929], [0.08804, 2.732652, 26.225573], [0.121081, 2.69366, 34.702025], [0.154122, 2.654668, 43.178477], [2.835757, -0.011877, 21.976957], [2.868798, -0.050869, 30.453409], [2.901839, -0.089861, 38.929861], [2.93488, 5.520147, 47.406313], [5.610521, 2.857861, 30.420861], [5.643562, 2.818869, 38.897313], [5.676603, 2.779877, 47.373765]]}, "structure_after_relaxing_A": {"symbols": ["O", "O", "O", "O", "O", "O", "O", "O", "O", "O", "O", "O", "O", "O", "O", "O", "O", "O", "O", "O", "O", "O", "O", "O", "O", "O", "O", "O", "O", "O", "O", "O", "O", "Ti", "Ti", "Ti", "Ti", "Ti", "Ti", "Ti", "Ti", "Ti", "Ti", "Ti", "Ba", "Ba", "Ba", "Ba", "Ba", "Ba", "Ba", "Ba", "Ba", "Ba", "Ba", "O", "O", "O", "O", "O", "O", "O", "O", "O", "O", "O", "O", "O", "O", "O", "O", "O", "O", "O", "O", "O", "O", "O", "O", "O", "O", "O", "O", "O", "O", "O", "O", "O", "O", "O", "O", "O", "O", "O", "Zr", "Zr", "Zr", "Zr", "Zr", "Zr", "Zr", "Zr", "Zr", "Zr", "Hf", "Hf", "Hf", "Sr", "Sr", "Sr", "Pb", "Pb", "Pb", "Sr", "Sr", "Sr", "Sr", "Pb", "Pb", "Pb"], "cell": [[5.649, 0.0, 0.0], [0.0, 5.649, 0.0], [0.107383, -0.126724, 49.514347]], "positions": [[1.446002, 1.252865, 49.332325], [1.412402, 1.412211, 7.987475], [1.429404, 1.468997, 15.982345], [4.236902, 1.412289, 7.987708], [4.218488, 1.467862, 15.984339], [1.52916, 4.212323, 49.400861], [1.412098, 4.236711, 7.987475], [1.394245, 4.292543, 15.981655], [4.236598, 4.236789, 7.987708], [4.256947, 4.291123, 15.984703], [5.663589, 0.007993, 1.986367], [5.649198, -4.3e-05, 9.98449], [5.654433, 0.001365, 17.980058], [2.803148, 2.783354, 2.021732], [2.824302, 2.824457, 9.98449], [2.821476, 2.826025, 17.979533], [1.394014, 1.357277, 3.999058], [1.412402, 1.412211, 11.981504], [1.416882, 1.339451, 20.010908], [4.258002, 1.361772, 3.986535], [4.236902, 1.412289, 11.981272], [4.258419, 1.366473, 19.988327], [1.427124, 4.179731, 3.985191], [1.412098, 4.236711, 11.981504], [1.433131, 4.189401, 20.003308], [4.211125, 4.183032, 3.97463], [4.236598, 4.236789, 11.981272], [4.197026, 4.214322, 19.989053], [5.645979, -0.016114, 6.001667], [5.648802, 4.3e-05, 13.978286], [2.825184, 2.812152, 5.995596], [2.824698, 2.824543, 13.978286], [2.85088, 2.785105, 21.946012], [-0.019048, 0.002221, -0.116569], [5.649, 0.0, 7.987592], [5.650571, -0.097372, 15.980442], [2.8245, 2.8245, 7.987592], [2.825127, 2.727449, 15.982006], [5.649799, 0.106579, 3.961024], [5.649, 0.0, 11.981388], [5.650225, 0.097477, 19.98729], [2.819043, 2.924722, 4.007105], [2.8245, 2.8245, 11.981388], [2.830287, 2.929272, 19.990215], [2.821643, 0.012952, 1.995786], [2.824537, -9e-06, 9.98449], [2.825595, 0.003331, 17.975371], [5.642279, 2.848104, 1.988305], [5.648963, 2.824491, 9.98449], [5.651047, 2.82552, 17.975332], [2.824453, 0.017119, 6.002247], [2.824463, 9e-06, 13.978286], [5.646927, 2.841404, 6.001192], [5.649037, 2.824509, 13.978286], [5.656182, 2.846205, 21.929404], [1.090884, 1.734406, 24.093558], [1.131433, 1.686701, 32.376728], [1.164475, 1.647502, 40.860424], [3.896002, 1.050449, 24.048129], [3.918071, 1.004591, 32.563279], [3.951427, 0.965818, 41.040081], [4.218749, 1.298732, -0.119657], [1.777585, 4.578564, 24.000181], [1.813531, 4.54693, 32.559607], [1.846586, 4.508731, 41.036332], [4.559998, 3.913364, 24.232282], [4.60017, 3.86482, 32.746158], [4.633527, 3.826076, 41.222335], [4.322018, 4.23562, -0.025213], [0.123026, 0.064974, 26.20859], [0.183451, 0.108227, 34.681838], [0.208605, 0.063793, 43.16682], [2.718051, 2.736065, 26.221526], [2.710225, 2.63808, 34.69279], [2.750615, 2.608798, 43.161075], [1.784358, 1.045776, 28.438218], [1.820715, 1.003306, 36.952169], [1.880343, 0.942976, 45.407218], [4.578812, 1.714145, 28.320433], [4.615836, 1.675057, 36.794198], [4.673614, 1.653204, 45.29123], [1.110107, 3.874366, 28.354092], [1.148807, 3.837471, 36.80514], [1.170164, 3.780756, 45.300697], [3.895009, 4.56376, 28.197454], [3.943928, 4.509223, 36.647169], [3.982687, 4.473421, 45.139457], [5.622991, 5.618632, 21.945707], [5.556354, 5.454421, 30.444094], [5.581192, 5.404302, 38.9175], [5.651369, 5.40562, 47.411045], [3.014333, 2.900876, 30.433348], [3.054419, 2.874448, 38.906548], [3.050259, 2.821698, 47.334718], [5.664492, -0.008827, 24.093404], [5.690301, -0.04874, 32.561443], [5.723578, -0.087645, 41.040521], [2.836147, 2.813474, 24.099674], [2.865801, 2.77576, 32.561443], [2.899461, 2.737238, 41.030419], [2.810302, 2.828485, -0.095389], [5.668187, -0.02992, 28.326049], [5.706822, -0.068236, 36.799669], [5.748377, -0.103384, 45.291533], [2.849137, 2.803101, 28.328613], [2.882322, 2.756264, 36.799669], [2.919507, 2.712647, 45.256021], [2.826991, -0.00597, 26.182693], [2.862805, -0.04661, 34.669477], [2.901627, -0.090973, 43.144666], [0.076686, 2.758875, 26.222449], [0.121081, 2.69366, 34.702025], [0.151597, 2.657401, 43.179551], [2.829986, 0.046758, 21.880976], [2.86221, -0.043988, 30.446796], [2.901839, -0.089861, 38.929861], [2.933432, 5.512924, 47.448996], [5.612304, 2.853887, 30.420953], [5.643562, 2.818869, 38.897313], [5.695489, 2.782966, 47.381138]]}}, "run_times": ["r²SCAN relaxation of a strained layer in the DFT code, 4 runs (20 atoms): 22 to 101 s each on 16 vCPUs (AMD EPYC, Intel Xeon).", "r²SCAN bands and permittivity of a strained layer in the DFT code, 2 runs (20 atoms): 106 to 352 s each on 16 vCPUs (Intel Xeon).", "r²SCAN, HSE06, dielectric-dependent hybrid and spin–orbit levels of a strained layer in the DFT code, 2 runs (20 atoms): 122 to 183 s each on 16 vCPUs (AMD EPYC).", "r²SCAN relaxation of the superlattice (120 atoms): 600 s on 16 vCPUs (Intel Xeon)."]}